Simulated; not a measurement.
{"formula": "Sr4SbPO", "space_group": "I4mm", "property": "effective masses", "method": {"name": "r²SCAN+rVV10 without spin–orbit coupling or phonons, as the bare bands' conductivity masses, averaged over each edge's carriers at 300 K", "program": "The DFT code and BoltzTraP2 26.3.1", "known_error": "In our tests against HSE06 with spin–orbit coupling, r²SCAN's mean masses were 8% off for the electrons of 12 semiconductors and 13% off for the holes of nine, which were mostly too light."}, "notes": ["A carrier's mass is the harmonic mean over directions.", "The distance to the next band is the least at one k-point, among the states within 0.1 eV of the edge.", "Spin–orbit coupling on its heavy atoms can change the masses markedly.", "Coordinates of k are in the reciprocal axes of the conventional cell.", "The remaining notes are on the crystal's structure and ground state.", "The gap in r²SCAN+rVV10 is typically 20 to 30% too narrow, by our tests.", "With spin–orbit coupling a gap in r²SCAN+rVV10 is usually too narrow, so it needn't be nearer the real one than the gap without."], "structure": {"cell": {"a": 4.847, "c": 16.954}, "sites": [["Sr", "2a", 0, 0, 0], ["Sr", "2a", 0, 0, 0.3536], ["Sr", "4b", 0, 0.5, 0.1599], ["Sb", "2a", 0, 0, 0.8045], ["P", "2a", 0, 0, 0.5336], ["O", "2a", 0, 0, 0.1452]], "relaxed_in": "r²SCAN+rVV10", "starting_structure": "a calculated one from the Open Quantum Materials Database"}, "values": {"electron_mass_mₑ": 0.3, "electron_masses_by_direction_mₑ": {"in the ab plane": 0.22, "along c": 0.96}, "electron_density_of_states_mass_mₑ": 0.34, "effective_density_of_conduction_states_at_300_K_per_cm3": 5.1e+18, "conduction_bottom_at": "zone-boundary point k = (0, 0, 1)", "distance_to_the_next_conduction_band_eV": 0.48, "hole_mass_mₑ": 0.51, "hole_masses_by_direction_mₑ": {"in the ab plane": 0.34, "along c": 37}, "hole_density_of_states_mass_mₑ": 2.2, "effective_density_of_valence_states_at_300_K_per_cm3": 8.2e+19, "valence_top_at": "Γ", "distance_to_the_next_valence_band_eV": 0.0}, "ground_state": {"method": "r²SCAN+rVV10", "program": "dft", "energy_above_hull_meV_per_atom": 2, "magnetic_order": "none"}, "notes_on_the_results": {"notes": ["Two bands meet at the valence top."]}, "run_times": {"this_property": ["r²SCAN+rVV10 single point with band energies, 2 runs (7 atoms, 75 k-points): 17 s (bands at 38 k-points) and 25 s (bands at 104 k-points) on 4 vCPUs (AMD EPYC).", "r²SCAN+rVV10 single point with band energies, 4 runs (7 atoms, 75 k-points): from 7 s (bands at 245 k-points) to 11 s (bands at 320 k-points) on 16 vCPUs (AMD EPYC), summing to 38 s.", "BoltzTraP2, band interpolation and Boltzmann transport (7 atoms, 4 bands, 567 irreducible k-points): 16 s on 4 vCPUs (AMD EPYC).", "Together these used 14 vCPU-minutes."]}}